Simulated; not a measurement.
{"formula": "As2Te3", "space_group": "P2_1/m", "property": "a calculation that gave no result", "of": {"calculation": "the electrons' response", "settings": {"functional": "hse06"}}, "method": {"name": "the electrons' response in HSE06, for the crystal as relaxed in r²SCAN+rVV10", "program": "dft"}, "notes": ["The remaining notes are on the crystal's structure and ground state.", "A real form can lie above another if it is made at high pressure or temperature. DFT can also misrank two forms, as r²SCAN puts rutile above anatase, and hcp Co above bcc.", "With spin–orbit coupling a gap in r²SCAN+rVV10 is usually too narrow, so it needn't be nearer the real one than the gap without."], "caution": "The crystal's structure or ground state is in some doubt; see the notes after the results.", "structure": {"cell": {"a": 7.008, "b": 16.234, "c": 10.328, "beta": 103.06}, "sites": [["As", "2e", 0.386, 0.25, 0.2093], ["As", "2e", 0.6016, 0.25, 0.8171], ["As", "4f", 0.1007, 0.1293, 0.821], ["As", "4f", 0.1053, 0.6209, 0.8076], ["As", "4f", 0.4005, 0.5091, 0.177], ["Te", "2a", 0, 0, 0], ["Te", "2e", 0.208, 0.25, 0.6577], ["Te", "2e", 0.7707, 0.25, 0.3475], ["Te", "2e", 0.9923, 0.25, 0.9927], ["Te", "4f", 0.2181, 0.0007, 0.6581], ["Te", "4f", 0.2716, 0.1243, 0.3479], ["Te", "4f", 0.2895, 0.6249, 0.342], ["Te", "4f", 0.4941, 0.1256, 0.993]], "relaxed_in": "r²SCAN+rVV10", "starting_structure": "a calculated one from the Materials Project"}, "ground_state": {"method": "r²SCAN+rVV10", "program": "dft", "energy_above_hull_meV_per_atom": 16, "magnetic_order": "none"}, "notes_on_the_results": {"notes": ["It was stopped before it finished.", "The remaining notes are on the crystal's structure and ground state.", "The crystal lies 16 meV per atom above another structure of this formula, a measured one (COD 9017478) in space group C2/m, whose strongest bonds, judged by their lengths, form chains.", "The ground state's band edges weren't searched for again with spin–orbit coupling, so its gap with that may be too wide.", "In r²SCAN+rVV10, a gap as narrow as this crystal's is often half the real one, or less."]}, "run_times": {"this_calculation": ["HSE06 single point (40 atoms, 8 k-points): 2.0 min on 16 vCPUs (AMD EPYC).", "HSE06 DFPT permittivity and Born charges with their ground state, unfinished (40 atoms, 8 k-points): 10 h on 32 vCPUs (AMD EPYC).", "Together these used 321 vCPU-hours."]}}